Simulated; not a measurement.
{"formula": "Zn3ScAlO6", "space_group": "R3m", "property": "large polarons", "method": {"name": "r²SCAN, by Fröhlich's model and Feynman's solution of it, from the band masses, the Born charges and the vibrations at Γ", "program": "dft", "known_error": "In our tests on six simple semiconductors and halides, the electrons' coupling lay within 20% of the value that follows from measurements in five (listed by Devreese, arXiv:cond-mat/0004497) and was half of it in CuCl (whose measured phonon we took from memory), and holes, edges of d or f bands and compounds of Pb, Bi or Po weren't tested."}, "notes": ["Masses are in electron masses, at the polar phonons' energy from each band edge, and α is the Fröhlich coupling. The model leaves out short-range forces, which can trap a carrier whatever its α.", "The remaining notes are on the crystal's structure and ground state.", "The gap in r²SCAN is typically 20 to 30% too narrow, by our tests."], "caution": "Some of these results are doubtful; see the notes after them.", "structure": {"cell": {"a": 3.216, "c": 41.128}, "sites": [["Zn", "3a", 0, 0, 0], ["Zn", "3a", 0, 0, 0.1242], ["Zn", "3a", 0, 0, 0.5213], ["Sc", "3a", 0, 0, 0.2607], ["Al", "3a", 0, 0, 0.3954], ["O", "3a", 0, 0, 0.0621], ["O", "3a", 0, 0, 0.172], ["O", "3a", 0, 0, 0.3495], ["O", "3a", 0, 0, 0.4413], ["O", "3a", 0, 0, 0.5689], ["O", "3a", 0, 0, 0.9525]], "relaxed_in": "r²SCAN", "starting_structure": "a calculated one, made by putting other elements into a structure from the Materials Project or the Crystallography Open Database and relaxing it with the learned potential PET-OMat"}, "values": {"electron_frohlich_coupling": 1.45, "electron_polaron_binding_meV": 110, "electron_polaron_mass_m_e": 0.49, "hole_frohlich_coupling": 3.97, "hole_polaron_binding_meV": 314, "hole_polaron_mass_m_e": null, "mean_longitudinal_polar_phonon_meV": 75}, "ground_state": {"method": "r²SCAN", "program": "dft", "energy_above_hull_meV_per_atom": 38, "magnetic_order": "none"}, "notes_on_the_results": {"notes": ["ε∞ is 3.82 and ε₀ is 11.3, and 1/ε∞ − 1/ε₀, as a mean over directions, is 0.173. The longitudinal polar modes that screen most lie between 46 and 90 meV.", "Electrons, at Γ: the conductivity mass is 0.37, and α uses ⟨√m⟩² = 0.38. Summed over the polar modes, α is 1.45, and with a mean phonon of 75 meV the length √(ħ/2mω) is 11.6 Å. The polaron is bound by 110 meV, and its mass is 0.49.", "Holes, at Γ: the conductivity mass is 3.0, and α uses ⟨√m⟩² = 2.8, over 2 bands. Summed over the polar modes, α is 3.97, and with a mean phonon of 75 meV the length √(ħ/2mω) is 4.3 Å. The polaron is bound by 314 meV, and its mass is 19. With the band's anisotropy, the coupling is taken to add to the polaron's mass as α = 5.89 would in a round band. The bands' mixing, which is left out, would make the polaron heavier. By direction and band, the masses run from about 0.52 to 92 or more, so one mass stands for them only roughly. The polaron's mass counts as no value, since at so strong a coupling it rises steeply with any error in α, and the carrier may trap itself."]}, "run_times": {"this_property": ["r²SCAN DFPT Γ-point phonons, permittivity and Born charges with their ground state (11 atoms, 169 k-points, further k-points of its own for the field's response): 50 s on 16 vCPUs (Intel Xeon).", "r²SCAN single point with band energies (11 atoms, 100 k-points, bands at 56 k-points): 16 s on 4 vCPUs (Intel Xeon).", "Together these used 14 vCPU-minutes."]}}